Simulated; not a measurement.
{"formula": "Y2SiO5", "space_group": "C2/c", "property": "relaxed structure and ground state", "method": {"name": "PBE0", "program": "dft", "in_general": "The crystal is relaxed with density functional theory in a plane-wave PAW code, using PBE0, a hybrid functional with a quarter of exact exchange, with spin. DFT starts from a learned potential's guess (PET-MAD or PET-OMat) where that lies near the starting structure, and from the starting structure too where the guess goes far. A few collinear magnetic orders are tried wherever a moment survives, and the relaxation keeps the starting symmetry unless such an order lowers it. All this is at 0 K, for perfectly ordered crystals, without zero-point energy, spin–orbit coupling, a Hubbard U or long-range dispersion forces. Here r²SCAN relaxes each crystal first and searches its magnetic orders. PBE0 then relaxes it again on a coarser k-mesh, and its energy is corrected to the usual mesh by the change that r²SCAN shows between the two. In HSE06, where we tested it, that leaves an error of about 2 meV per atom in an insulator, and up to 20 in a metal. Where both functionals give a crystal no moments and a gap of over 0.15 eV, and r²SCAN shows that the coarser mesh displaces its structure, that is corrected in the same way."}, "structure": {"cell": {"a": 14.402, "b": 6.756, "c": 10.44, "beta": 122.15}, "sites": [["Y", "8f", 0.0368, 0.2441, 0.4674], ["Y", "8f", 0.1424, 0.1183, 0.8373], ["Si", "8f", 0.1817, 0.4101, 0.3058], ["O", "8f", 0.0165, 0.0934, 0.8956], ["O", "8f", 0.0906, 0.4917, 0.138], ["O", "8f", 0.1204, 0.2166, 0.3239], ["O", "8f", 0.203, 0.1476, 0.6761], ["O", "8f", 0.2012, 0.4271, 0.9322]], "relaxed_in": "PBE0", "starting_structure": "a measured one from the Crystallography Open Database", "before_relaxation": {"space_group": "C2/c", "cell": {"a": 14.402, "b": 6.721, "c": 10.41, "beta": 122.2}, "sites": [["Y", "8f", 0.037, 0.243, 0.466], ["Y", "8f", 0.141, 0.122, 0.835], ["Si", "8f", 0.181, 0.407, 0.308], ["O", "8f", 0.015, 0.102, 0.897], ["O", "8f", 0.089, 0.498, 0.143], ["O", "8f", 0.118, 0.213, 0.318], ["O", "8f", 0.202, 0.157, 0.67], ["O", "8f", 0.203, 0.429, 0.94]]}}, "values": {"volume_Å3_per_atom": 13.44, "density_g_per_cm3": 4.42, "formation_energy_eV_per_atom": -3.533, "band_gap_eV": 7.21, "least_direct_gap_eV": 7.21, "magnetic_order": "none"}, "measured": ["Measured at an unlisted temperature: a = 14.402 Å, b = 6.721 Å, c = 10.410 Å and β = 122.20° (Kristallografiya 15, 926, 1970; COD 1542007). The relaxed volume is 0.9% larger. In the measured cell, the relaxed fractional coordinates put every atom within 0.09 Å of its measured place."], "notes_on_the_results": {"notes": ["Relaxed Y₂SiO₅: space group C2/c, 32 atoms in the primitive cell, 13.44 Å³ per atom, 4.42 g/cm³", "Neighbours: Y1 has 7 O at 2.20 to 2.66 Å [1 more O at 3.41 Å]. Y2 has 6 O at 2.21 to 2.29 Å. Si has 4 O (2 at 1.62, 1 at 1.63 and 1 at 1.64 Å) [SiO₄ tetrahedron, angles 103 to 113°]. O1 has 4 Y at 2.20 to 2.37 Å. O2, O4 and O5 have 1 Si at 1.62 to 1.63 Å and 2 Y at 2.27 to 2.34 Å. O3 has 1 Si at 1.64 Å and 3 Y (1 at 2.28, 1 at 2.38 and 1 at 2.66 Å). The shortest Y–Si distance is 3.12 Å and Y–Y 3.42 Å.", "Formation energy: −3.533 eV per atom, from hcp Y (space group P6_3/mmc, ferromagnetic in the lowest state that our search found in PBE0, unlike the real metal), Si (space group Fd-3m) and O₂ molecules.", "Magnetism: no moments.", "r²SCAN had relaxed the crystal to 13.40 Å³ per atom.", "Band gap (PBE0): 7.21 eV, direct, at Γ. On this structure r²SCAN's gap is 5.42 eV, and direct."]}, "run_times": {"this_calculation": ["The learned potential PET-MAD, first guess at the structure, which DFT may not use (32 atoms): 14 s on 4 vCPUs (Intel Xeon).", "r²SCAN single point, 2 runs (32 atoms): 9 s (108 k-points) and 14 s (30 k-points, spin-polarised) on 16 vCPUs (AMD EPYC).", "r²SCAN single point, 2 runs (32 atoms): 13 s (12 k-points) and 31 s (108 k-points) on 4 vCPUs (Intel Xeon).", "r²SCAN relaxation (32 atoms, 30 k-points, 6 steps): 27 s on 16 vCPUs (AMD EPYC).", "PBE0 relaxation (32 atoms, 12 k-points, 7 steps): 10 min on 16 vCPUs (AMD EPYC).", "r²SCAN single point with band energies, 2 runs (32 atoms, 30 k-points): 12 s (bands at 65 k-points) and 13 s (bands at 5 k-points) on 16 vCPUs.", "PBE0 single point (32 atoms, 16 k-points): 3.1 min on 16 vCPUs (Intel Xeon).", "Together these used 3.9 vCPU-hours."]}}